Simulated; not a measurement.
{"material": "Ge/Si₀.₆₅₆₂₅Ge₀.₂₁₈₇₅Sn₀.₁₂₅ on Ge(001)", "family": "junctions of silicon, germanium and tin", "design": {"substrate": "Ge", "face": "001", "first": "Ge", "second": "Si0.65625Ge0.21875Sn0.125"}, "junction": "Ge/Si₀.₆₅₆₂₅Ge₀.₂₁₈₇₅Sn₀.₁₂₅ on Ge(001)", "substrate": "Ge", "face": "001", "method": "VASP 6.6.1. Each layer is strained to the substrate's lattice and relaxed in r²SCAN+rVV10. Its band edges are HSE06's, plus the shift that spin–orbit coupling gives the valence edge in r²SCAN. A superlattice of the two, relaxed in r²SCAN, lines them up. An alloy's conduction edge is the centre of its lowest unfolded valley. In the second layer, high levels have a lower weight in that centre, which falls to nothing between 1.2 and 1.6 eV above the mean energy of the lower half of the valley's weight. In the second layer, the small cell gives only each valley's mean over its equivalent points, which is split as the same strain splits it in the parent crystals, by their HSE06 runs. A parent with no gap, or with no run under this sign of strain, takes a similar crystal's splitting. In group IV, X keeps the small cell's own splitting. An alloy's valence edge comes from the centre of its cell's three top levels, split again by the standard three-band formula, with its parents' calculated splitting under this strain and the cell's own strength of spin–orbit coupling.", "check_against_measurements": {"summary": "Against 19 measured junctions on (001), the barrier for holes missed by 0.10 eV on average, which passed narrowly. Most were measured by only one laboratory each, 17 have pure silicon as one side, and only three differ in tin, by up to 10%. The four barriers for electrons all join silicon to alloys with at most 35% germanium, so those in germanium-rich or tin alloys are unchecked, as are junctions of germanium with its tin alloys, the (110) face and the gaps.", "properties": {"barrier for holes": {"bar": "met", "least_change_taken_as_resolved": "0.2 eV"}, "barrier for electrons": {"bar": "missed, with only four measured junctions against the six needed, though those were 0.05 eV off on average", "least_change_taken_as_resolved": "0.2 eV"}}}, "limits": "The atoms are at rest and the interfaces abrupt. Each layer is taken as coherent and uniform, whether or not it could be grown so. This method's gaps are mostly too small, by up to about 0.3 eV in cubic III–V compounds, 0.5 in cubic II–VI ones and 0.9 in ZnO, so it can close a narrow gap that is really open. Against the centre of the top levels in cells of 256 atoms, in r²SCAN without spin–orbit coupling, an alloy's valence edge was mostly within 0.04 eV, but up to 0.12 too low in alloys of very unlike anions, whose highest, partly localised level lay up to 0.18 above it. The small cell also mixes the valleys, so the conduction edge can lie 0.3 eV or more above the cell's lowest level, and is then uncertain by about 0.1. The check against measurements was made without the lower weight of high levels or the parents' splitting of the valleys, so it doesn't test those steps.", "definition": "A barrier is the step in energy that a carrier meets in passing from the first layer into the second, as the mean of the superlattice's two interfaces. For electrons it is the second layer's conduction edge less the first's, and for holes the first layer's valence edge less the second's.", "barriers_eV": {"HSE06": {"electrons": -0.243, "holes": 0.276}, "HSE06 with spin–orbit coupling": {"electrons": -0.243, "holes": 0.317}}, "alignment_as_calculated": "of type II, with electrons in the second layer and holes in the first, whose edges lie 0.47 eV apart", "first_layer": {"material": "Ge", "cell": "four atoms", "unstrained_a_by_Vegards_law_A": 5.65, "mean_strain_in_plane_percent": 0.0, "strain_along_growth_axis_percent": 0.0, "mean_tensile_stress_in_plane_GPa": -0.0, "mean_bond_lengths_A": {"Ge–Ge": 2.447}, "band_gap_eV": {"HSE06": 0.812, "HSE06 with spin–orbit coupling": 0.716}, "HSE06_valleys_above_conduction_edge_eV": {"L": [-0.0, -0.0, 0.0, 0.0], "Γ": [0.09], "Δ": [0.24, 0.24, 0.24], "X": [0.44, 0.44, 0.44]}, "r2SCAN_splitting_of_top_two_valence_bands_eV": 0.0, "structure_before_relaxing": {"cell_A": [[3.995, 0.0, 0.0], [0.0, 3.995, 0.0], [0.0, 0.0, 5.65]], "symbols": ["Ge", "Ge", "Ge", "Ge"], "positions_A": [[0.0, 0.0, 0.706], [1.998, 0.0, 2.119], [1.998, 1.998, 3.531], [0.0, 1.998, 4.944]]}, "structure_after_relaxing": {"cell_A": [[3.995, 0.0, 0.0], [0.0, 3.995, 0.0], [0.0, 0.0, 5.65]], "symbols": ["Ge", "Ge", "Ge", "Ge"], "positions_A": [[0.0, 0.0, 0.706], [1.998, 0.0, 2.119], [1.998, 1.998, 3.531], [0.0, 1.998, 4.944]]}}, "second_layer": {"material": "Si0.65625Ge0.21875Sn0.125", "cell": "one special quasirandom structure of 32 atoms", "unstrained_a_by_Vegards_law_A": 5.617, "mean_strain_in_plane_percent": 0.59, "strain_along_growth_axis_percent": -0.57, "mean_tensile_stress_in_plane_GPa": 1.2, "mean_bond_lengths_A": {"Ge–Ge": 2.47, "Ge–Sn": 2.582, "Si–Ge": 2.423, "Si–Si": 2.38, "Si–Sn": 2.547, "Sn–Sn": 2.712}, "band_gap_eV": {"HSE06": 0.845, "HSE06 with spin–orbit coupling": 0.791}, "HSE06_valleys_above_conduction_edge_eV": {"Δ": [0.1, 0.1, 0.0], "X": [0.18, 0.15, 0.0], "L": [0.5, 0.5, 0.5, 0.5], "Γ": [1.39]}, "splitting_of_top_two_valence_bands_from_its_parents_under_this_strain_eV": 0.055, "small_cells_own_highest_level_above_the_valence_edge_eV": 0.007, "structure_before_relaxing": {"cell_A": [[7.99, 0.0, 0.0], [0.0, 7.99, 0.0], [0.0, 0.0, 11.172]], "symbols": ["Sn", "Si", "Si", "Si", "Si", "Ge", "Si", "Ge", "Si", "Si", "Si", "Ge", "Si", "Si", "Ge", "Sn", "Sn", "Si", "Si", "Si", "Sn", "Ge", "Ge", "Si", "Ge", "Si", "Si", "Si", "Si", "Si", "Si", "Si"], "positions_A": [[0.0, 0.0, 0.698], [1.998, 0.0, 2.095], [1.998, 1.998, 3.491], [0.0, 1.998, 4.888], [0.0, 0.0, 6.284], [1.998, 0.0, 7.681], [1.998, 1.998, 9.078], [0.0, 1.998, 10.474], [0.0, 3.995, 0.698], [1.998, 3.995, 2.095], [1.998, 5.993, 3.491], [0.0, 5.993, 4.888], [0.0, 3.995, 6.284], [1.998, 3.995, 7.681], [1.998, 5.993, 9.078], [0.0, 5.993, 10.474], [3.995, 0.0, 0.698], [5.993, 0.0, 2.095], [5.993, 1.998, 3.491], [3.995, 1.998, 4.888], [3.995, 0.0, 6.284], [5.993, 0.0, 7.681], [5.993, 1.998, 9.078], [3.995, 1.998, 10.474], [3.995, 3.995, 0.698], [5.993, 3.995, 2.095], [5.993, 5.993, 3.491], [3.995, 5.993, 4.888], [3.995, 3.995, 6.284], [5.993, 3.995, 7.681], [5.993, 5.993, 9.078], [3.995, 5.993, 10.474]]}, "structure_after_relaxing": {"cell_A": [[7.99, 0.0, 0.0], [0.0, 7.99, 0.0], [0.0, 0.0, 11.169]], "symbols": ["Sn", "Si", "Si", "Si", "Si", "Ge", "Si", "Ge", "Si", "Si", "Si", "Ge", "Si", "Si", "Ge", "Sn", "Sn", "Si", "Si", "Si", "Sn", "Ge", "Ge", "Si", "Ge", "Si", "Si", "Si", "Si", "Si", "Si", "Si"], "positions_A": [[0.003, 0.089, 0.834], [2.036, 0.008, 2.334], [1.999, 2.049, 3.549], [-0.005, 2.021, 4.911], [-0.001, 0.026, 6.267], [1.911, 0.052, 7.718], [2.006, 2.084, 9.044], [0.03, 2.142, 10.439], [0.003, 3.912, 0.838], [1.978, 3.977, 2.121], [2.007, 5.933, 3.51], [0.005, 5.968, 4.911], [-0.001, 3.968, 6.287], [2.016, 3.956, 7.574], [2.085, 5.921, 8.96], [-0.027, 5.867, 10.435], [3.996, -0.001, 0.693], [5.957, 0.014, 2.332], [5.992, 2.049, 3.548], [3.998, 2.146, 4.803], [3.993, 0.013, 6.185], [6.076, -0.005, 7.715], [5.982, 2.081, 9.046], [3.968, 2.098, 10.386], [3.996, 3.99, 0.702], [6.016, 3.967, 2.12], [5.985, 5.933, 3.51], [3.992, 5.841, 4.804], [3.993, 3.977, 6.239], [5.971, 4.003, 7.571], [5.902, 5.918, 8.955], [4.02, 5.89, 10.37]]}}, "superlattice_before_relaxing": {"cell_A": [[7.99, 0.0, 0.0], [0.0, 7.99, 0.0], [0.0, 0.0, 33.704]], "symbols": ["Ge", "Ge", "Ge", "Ge", "Ge", "Ge", "Ge", "Ge", "Ge", "Ge", "Ge", "Ge", "Ge", "Ge", "Ge", "Ge", "Ge", "Ge", "Ge", "Ge", "Ge", "Ge", "Ge", "Ge", "Ge", "Ge", "Ge", "Ge", "Ge", "Ge", "Ge", "Ge", "Ge", "Ge", "Ge", "Ge", "Ge", "Ge", "Ge", "Ge", "Ge", "Ge", "Ge", "Ge", "Ge", "Ge", "Ge", "Ge", "Sn", "Si", "Si", "Si", "Si", "Ge", "Si", "Ge", "Si", "Si", "Si", "Ge", "Si", "Si", "Ge", "Sn", "Sn", "Si", "Si", "Si", "Sn", "Ge", "Ge", "Si", "Ge", "Si", "Si", "Si", "Si", "Si", "Si", "Si", "Sn", "Si", "Si", "Si", "Si", "Si", "Si", "Ge", "Sn", "Si", "Si", "Si", "Ge", "Si", "Si", "Si"], "positions_A": [[7.99, 7.99, 0.706], [1.998, 7.99, 2.119], [1.998, 1.998, 3.531], [7.99, 1.998, 4.944], [7.99, 7.99, 6.356], [1.998, 7.99, 7.769], [1.998, 1.998, 9.181], [7.99, 1.998, 10.594], [7.99, 7.99, 12.006], [1.998, 7.99, 13.419], [1.998, 1.998, 14.831], [7.99, 1.998, 16.244], [7.99, 3.995, 0.706], [1.998, 3.995, 2.119], [1.998, 5.993, 3.531], [7.99, 5.993, 4.944], [7.99, 3.995, 6.356], [1.998, 3.995, 7.769], [1.998, 5.993, 9.181], [7.99, 5.993, 10.594], [7.99, 3.995, 12.006], [1.998, 3.995, 13.419], [1.998, 5.993, 14.831], [7.99, 5.993, 16.244], [3.995, 7.99, 0.706], [5.993, 7.99, 2.119], [5.993, 1.998, 3.531], [3.995, 1.998, 4.944], [3.995, 7.99, 6.356], [5.993, 7.99, 7.769], [5.993, 1.998, 9.181], [3.995, 1.998, 10.594], [3.995, 7.99, 12.006], [5.993, 7.99, 13.419], [5.993, 1.998, 14.831], [3.995, 1.998, 16.244], [3.995, 3.995, 0.706], [5.993, 3.995, 2.119], [5.993, 5.993, 3.531], [3.995, 5.993, 4.944], [3.995, 3.995, 6.356], [5.993, 3.995, 7.769], [5.993, 5.993, 9.181], [3.995, 5.993, 10.594], [3.995, 3.995, 12.006], [5.993, 3.995, 13.419], [5.993, 5.993, 14.831], [3.995, 5.993, 16.244], [0.003, 0.089, 17.784], [2.036, 0.008, 19.284], [1.999, 2.049, 20.499], [7.986, 2.021, 21.861], [7.989, 0.026, 23.217], [1.911, 0.052, 24.668], [2.006, 2.084, 25.994], [0.03, 2.142, 27.389], [0.003, 3.912, 17.788], [1.978, 3.977, 19.071], [2.007, 5.933, 20.46], [0.005, 5.968, 21.861], [7.989, 3.968, 23.237], [2.016, 3.956, 24.524], [2.085, 5.921, 25.91], [7.963, 5.867, 27.385], [3.996, 7.989, 17.643], [5.957, 0.014, 19.282], [5.992, 2.049, 20.498], [3.998, 2.146, 21.753], [3.993, 0.013, 23.135], [6.076, 7.985, 24.665], [5.982, 2.081, 25.996], [3.968, 2.098, 27.336], [3.996, 3.99, 17.652], [6.016, 3.967, 19.07], [5.985, 5.933, 20.46], [3.992, 5.841, 21.754], [3.993, 3.977, 23.189], [5.971, 4.003, 24.521], [5.902, 5.918, 25.905], [4.02, 5.89, 27.32], [0.003, 0.089, 28.953], [2.036, 0.008, 30.453], [1.999, 2.049, 31.668], [7.986, 2.021, 33.03], [0.003, 3.912, 28.957], [1.978, 3.977, 30.241], [2.007, 5.933, 31.629], [0.005, 5.968, 33.03], [3.996, 7.989, 28.812], [5.957, 0.014, 30.452], [5.992, 2.049, 31.668], [3.998, 2.146, 32.922], [3.996, 3.99, 28.821], [6.016, 3.967, 30.24], [5.985, 5.933, 31.629], [3.992, 5.841, 32.923]]}, "superlattice_after_relaxing": {"cell_A": [[7.99, 0.0, 0.0], [0.0, 7.99, 0.0], [0.0, 0.0, 33.704]], "symbols": ["Ge", "Ge", "Ge", "Ge", "Ge", "Ge", "Ge", "Ge", "Ge", "Ge", "Ge", "Ge", "Ge", "Ge", "Ge", "Ge", "Ge", "Ge", "Ge", "Ge", "Ge", "Ge", "Ge", "Ge", "Ge", "Ge", "Ge", "Ge", "Ge", "Ge", "Ge", "Ge", "Ge", "Ge", "Ge", "Ge", "Ge", "Ge", "Ge", "Ge", "Ge", "Ge", "Ge", "Ge", "Ge", "Ge", "Ge", "Ge", "Sn", "Si", "Si", "Si", "Si", "Ge", "Si", "Ge", "Si", "Si", "Si", "Ge", "Si", "Si", "Ge", "Sn", "Sn", "Si", "Si", "Si", "Sn", "Ge", "Ge", "Si", "Ge", "Si", "Si", "Si", "Si", "Si", "Si", "Si", "Sn", "Si", "Si", "Si", "Si", "Si", "Si", "Ge", "Sn", "Si", "Si", "Si", "Ge", "Si", "Si", "Si"], "positions_A": [[7.992, 8.014, 0.636], [2.0, 7.987, 2.063], [2.004, 1.988, 3.496], [7.992, 1.992, 4.909], [7.991, 7.991, 6.329], [1.999, 7.99, 7.739], [1.999, 1.989, 9.161], [7.99, 1.985, 10.577], [7.99, 7.99, 12.022], [1.995, 7.991, 13.453], [1.994, 2.038, 14.83], [7.988, 2.105, 16.247], [7.992, 3.963, 0.683], [1.998, 3.993, 2.098], [1.992, 5.998, 3.495], [7.992, 5.996, 4.916], [7.991, 3.992, 6.329], [1.999, 3.995, 7.75], [1.998, 6.002, 9.161], [7.991, 6.006, 10.577], [7.99, 3.996, 11.966], [1.996, 3.996, 13.371], [1.997, 5.954, 14.829], [7.99, 5.889, 16.242], [3.998, 7.977, 0.633], [5.994, 7.989, 2.063], [5.99, 1.988, 3.498], [3.996, 1.993, 4.916], [3.996, 7.986, 6.326], [5.993, 7.99, 7.739], [5.992, 1.989, 9.161], [3.995, 1.986, 10.58], [3.995, 7.991, 12.025], [5.994, 7.99, 13.453], [5.995, 2.038, 14.828], [3.995, 2.09, 16.235], [3.998, 4.001, 0.69], [5.997, 3.991, 2.098], [6.001, 5.998, 3.493], [3.997, 5.994, 4.905], [3.996, 3.996, 6.328], [5.993, 3.995, 7.75], [5.993, 6.002, 9.161], [3.995, 6.007, 10.579], [3.995, 3.997, 11.968], [5.993, 3.997, 13.371], [5.991, 5.954, 14.831], [3.993, 5.9, 16.244], [-0.002, -0.002, 17.762], [1.995, 0.004, 19.325], [1.958, 2.059, 20.513], [7.982, 2.027, 21.904], [7.988, 0.029, 23.25], [1.911, 0.056, 24.692], [2.005, 2.089, 26.018], [0.031, 2.155, 27.422], [-0.002, 4.0, 17.698], [1.936, 3.993, 19.084], [1.992, 5.932, 20.497], [0.006, 5.967, 21.908], [7.989, 3.969, 23.275], [2.019, 3.952, 24.545], [2.084, 5.916, 25.931], [7.962, 5.85, 27.418], [3.994, 7.996, 17.761], [5.992, -0.002, 19.325], [6.028, 2.059, 20.504], [3.998, 2.152, 21.732], [3.992, 0.025, 23.144], [6.073, 7.987, 24.689], [5.984, 2.085, 26.019], [3.967, 2.098, 27.347], [3.994, 3.99, 17.758], [6.051, 3.997, 19.085], [5.996, 5.932, 20.508], [3.988, 5.839, 21.777], [3.992, 3.968, 23.198], [5.967, 4.0, 24.541], [5.902, 5.913, 25.925], [4.021, 5.887, 27.331], [0.005, 0.09, 28.963], [2.044, 0.007, 30.448], [2.034, 2.027, 31.689], [7.994, 2.019, 32.973], [0.004, 3.908, 29.024], [2.017, 3.974, 30.281], [2.035, 5.953, 31.644], [-0.0, 5.963, 32.968], [3.997, 7.989, 28.81], [5.952, 0.019, 30.446], [5.96, 2.027, 31.699], [3.995, 2.024, 33.031], [3.997, 3.987, 28.826], [5.979, 3.962, 30.28], [5.96, 5.953, 31.633], [4.0, 5.958, 32.986]]}, "run_times": ["r²SCAN+rVV10 relaxation of a strained layer in VASP, 2 runs (4 to 32 atoms): 76 to 1,435 s each on 16 vCPUs (AMD EPYC, Intel Xeon).", "r²SCAN and HSE06 levels of a strained layer in VASP, 2 runs (4 to 32 atoms): 237 to 1,260 s each on 16 vCPUs (AMD EPYC, Intel Xeon).", "r²SCAN levels of a strained layer, without and with spin–orbit coupling, in VASP, 2 runs (4 to 32 atoms): 44 to 533 s each on 16 vCPUs (AMD EPYC).", "r²SCAN relaxation of the superlattice in VASP (96 atoms): 1,622 s on 60 vCPUs (Intel Xeon)."]}